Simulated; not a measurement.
{"formula": "BCl3", "space_group": "P6_3/m", "property": "orbital make-up of the electronic states", "method": {"name": "r²SCAN+rVV10, with Löwdin's projections of the states", "program": "our DFT code", "known_error": "In our tests on 61 crystals, our DFT code and VASP agreed within 0.05 eV on a centre and 1 point on a share nine times in ten, but another choice of orbitals often changes a share by 10 to 60% of itself, and typically moves a centre by 0.1 eV, or by 0.3 for an early metal's d and 0.7 for a metal's p."}, "notes": ["Our DFT code projects the states on free atoms' orbitals, made orthogonal by Löwdin's method, and our own script averages over energy, so counts and shares are approximate.", "A shell's centre is the mean energy of the middle 80% of its filled states, over all its element's atoms, and its marks are the means around their 10% and 90% points. Its count includes its share of the bonds, so a formally empty shell has one too.", "Energies are from the valence-band top, and states are counted down to −17 eV. A shell may have gaps between its marks, so its centre is a mean and needn't be a level. Weight in a distant band can pull a mark far out, and the centre too.", "The shares of the highest filled and the lowest empty state are means over any states that are degenerate with them. Those within 0.3 eV can differ, since a flatter band nearby can outweigh that state.", "The rest of the states lies in shells that aren't named, such as most elements' outer s, or in no orbital, as between the atoms.", "The remaining notes are on the crystal's structure and ground state.", "In a crystal of molecules, the gap in r²SCAN+rVV10 was typically 35 to 45% narrower than by G₀W₀ in our tests."], "values": {"filled_shells": {"B 2p": {"electrons_per_atom": 2.1, "centre_eV": null, "lower_mark_eV": null, "upper_mark_eV": -2.6}, "Cl 3p": {"electrons_per_atom": 5.2, "centre_eV": -1.88, "lower_mark_eV": -4.9, "upper_mark_eV": -0.4}}, "shares_within_0.3_eV_of_the_valence_band_top_percent": {"Cl 3p": 100}, "shares_within_0.3_eV_of_the_conduction_band_bottom_percent": {"B 2p": 63, "Cl 3p": 27, "the rest": 9}, "shares_of_the_highest_filled_state_percent": {"Cl 3p": 100}, "shares_of_the_lowest_empty_state_percent": {"B 2p": 66, "Cl 3p": 28, "the rest": 6}}, "structure": {"cell": {"a": 6.003, "c": 6.356}, "sites": [["B", "2c", "1/3", "2/3", 0.25], ["Cl", "6h", 0.0523, 0.3686, 0.25]], "relaxed_in": "r²SCAN+rVV10", "starting_structure": "a measured one from the Crystallography Open Database"}, "ground_state": {"method": "r²SCAN+rVV10", "program": "our DFT code", "energy_above_hull_meV_per_atom": 0, "magnetic_order": "none"}, "notes_on_the_results": {"notes": ["Part of B 2p lies far down, among the s bands, which pull its lower mark down to −14.4 eV, and can pull its centre too, which comes out at −7.17 eV, so neither is given as a value.", "The remaining notes are on the crystal's structure and ground state.", "Its volume ends 5% smaller than in the measured structure from which it began. The calculation leaves out thermal and zero-point expansion."]}, "run_times": {"this_property": ["Our DFT code, r²SCAN+rVV10 single point with density of states (8 atoms, 100 k-points, 1,089-point k-mesh for the density of states): 7 s on 16 vCPUs (AMD EPYC)."]}}